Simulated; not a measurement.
{"formula": "TiMnCu4Al2", "space_group": "P4/mmm", "property": "relaxed structure and formation energy", "method": {"name": "r²SCAN", "program": "dft", "known_error": "On magnetic metals in our tests, it missed measured formation enthalpies by 0.08 eV per atom and volumes by 2% on average. Its competing phases and elements may have used any of our builds. Put on one zero, their energies agreed within 0.13 meV per atom in nine of ten, but about one magnetic run in fifty ended in another state."}, "notes": ["A learned potential took the relaxation's first steps, and DFT finished it. No distortion of lower symmetry was looked for, except any that an order of spins or orbitals brings, so the crystal may be unstable against one.", "The hull is built from a list of measured and predicted phases of these elements, in the same method. Most of those were relaxed by a learned potential and then loosely by DFT, which in a few left the potential's cell as it was.", "In our tests the cohesive energies of 22 transition metals missed by 0.4 eV per atom on average, and a compound carries its elements' errors in proportion.", "The states at the Fermi level are averaged over about 0.1 eV.", "A label such as Al1 counts that element's sites, in the structure's order.", "Our list of phases has no other structure of this formula, so none was compared.", "r²SCAN can give a metal moments that are too large, or that the real one lacks, and can choose the wrong order."], "values": {"formation_energy_eV_per_atom": -0.267, "energy_above_hull_meV_per_atom": 15, "cohesive_energy_eV_per_atom": 4.1, "band_gap_eV": 0.0, "states_at_fermi_level_per_eV_per_atom": 0.37, "unenhanced_sommerfeld_coefficient_mJ_per_K2_per_mol_of_atoms": 0.87, "density_g_per_cm3": 6.46, "volume_Å3_per_atom": 13.21, "magnetic_order": "ferromagnetic", "kind_of_order_is_decided_in_this_method": true, "net_moment_μB_per_formula_unit": 4.09, "dimensions_of_bonding": 3, "is_polar": false, "nearest_neighbours_Å": {"Cu–Al": 2.58, "Mn–Cu": 2.58, "Ti–Cu": 2.58}, "neighbours": {"Ti": "8 Cu at 2.58 Å and 6 Al (2 at 2.95 and 4 at 2.99 Å)", "Mn": "8 Cu at 2.58 Å and 6 Al (2 at 2.95 and 4 at 2.99 Å)", "Cu": "2 Ti at 2.58 Å, 4 Al at 2.58 Å, 2 Mn at 2.58 Å and 6 Cu (1 at 2.94, 1 at 2.95 and 4 at 2.99 Å)", "Al1": "8 Cu at 2.58 Å, 2 Ti at 2.95 Å and 4 Mn at 2.99 Å", "Al2": "8 Cu at 2.58 Å, 2 Mn at 2.95 Å and 4 Ti at 2.99 Å"}, "lowest_mixture_of_other_formulas": [{"formula": "Cu2MnAl", "space_group": "Fm-3m", "share_of_atoms": 0.5, "formation_energy_eV_per_atom": -0.227, "structure_is_from": "the Materials Project"}, {"formula": "Cu2TiAl", "space_group": "Fm-3m", "share_of_atoms": 0.5, "formation_energy_eV_per_atom": -0.337, "structure_is_from": "the Materials Project"}], "energy_above_that_mixture_meV_per_atom": 15}, "structure": {"cell": {"a": 4.234, "c": 5.892}, "sites": [["Ti", "1a", 0, 0, 0], ["Mn", "1d", 0.5, 0.5, 0.5], ["Cu", "4i", 0, 0.5, 0.2494], ["Al", "1b", 0, 0, 0.5], ["Al", "1c", 0.5, 0.5, 0]], "relaxed_in": "r²SCAN", "before_relaxation": {"source": "a calculated one from the Open Quantum Materials Database", "space_group": "P4/mmm", "cell": {"a": 4.22, "c": 5.938}, "sites": [["Ti", "1a", 0, 0, 0], ["Mn", "1d", 0.5, 0.5, 0.5], ["Cu", "4i", 0, 0.5, 0.2521], ["Al", "1b", 0, 0, 0.5], ["Al", "1c", 0.5, 0.5, 0]]}}, "notes_on_the_results": {"notes": ["The formation energy is relative to ω-Ti (lower in r²SCAN than its usual form), antiferromagnetic δ-Mn (lower in r²SCAN than its usual form), fcc Cu and fcc Al."]}, "run_times": {"relaxation_and_ground_state": ["The learned potential PET-OMat, first guess at the structure, which DFT may not use (8 atoms): 15 s on 4 vCPUs (AMD EPYC).", "r²SCAN single point, 8 runs (spin-polarised): from 9 s (8 atoms, 96 k-points) to 41 s (16 atoms, 200 k-points, light settings) on 4 vCPUs, summing to 2.6 min.", "r²SCAN single point, 6 runs (spin-polarised): from 11 s (8 atoms, 1,152 k-points) to 60 s (32 atoms, 288 k-points) on 16 vCPUs (AMD EPYC), summing to 2.3 min.", "r²SCAN relaxation, 6 runs (spin-polarised): from 10 s (8 atoms, 392 k-points, 5 steps) to 83 s (32 atoms, 288 k-points, 5 steps) on 16 vCPUs (AMD EPYC), summing to 2.8 min.", "r²SCAN single point with band energies (8 atoms, 1,152 k-points, bands at 207 k-points, spin-polarised): 18 s on 16 vCPUs (AMD EPYC).", "Together these used 97 vCPU-minutes."]}}